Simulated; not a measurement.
{"formula": "Ag2MgSiTe4", "space_group": "I-42m", "property": "point defect", "of": {"defect": "Si vacancy"}, "method": {"name": "r²SCAN+rVV10 supercell at one k-point, searched from several starting structures in PBEsol, corrected for its size, and set against HSE06's band edges", "program": "VASP 6.6.1, with our DFT code for the band edges and the permittivity, and pydefect 0.10.1 for the correction"}, "notes": ["Charges from +4 to −4 were calculated, in a supercell of 48 atoms whose images lie 11.7 Å apart. There, at one mean-value k-point, away from Γ, VASP relaxed 41 defect structures with PBEsol, and then, with r²SCAN+rVV10, the best at each charge that the defect held. A relaxation stops, often at its first step in the second functional, once it is predicted to gain under 4 meV more in the first or 8 meV in the second, and that gain is counted. One that runs out of steps may have up to 50 meV left. The size correction (after Kumagai and Oba) uses a static permittivity of 9.8 to 9.9 by axis.", "Each charge's spin was chosen at a k-point that splits degenerate levels, and in PBEsol unless another came close there, so a higher one may be the true one.", "The remaining notes are on the crystal's structure and ground state.", "r²SCAN+rVV10 puts Cu's and Ag's filled d levels too high, so such a compound's gap is typically 0.6 to 1.1 eV too narrow, and can close.", "With spin–orbit coupling a gap in r²SCAN+rVV10 is usually too narrow, so it needn't be nearer the real one than the gap without."], "caution": "Some of these results are doubtful; see the notes after them.", "structure": {"cell": {"a": 6.27, "c": 12.535}, "sites": [["Ag", "4d", 0, 0.5, 0.25], ["Mg", "2a", 0, 0, 0], ["Si", "2b", 0, 0, 0.5], ["Te", "8i", 0.2297, 0.2297, 0.3799]], "relaxed_in": "r²SCAN+rVV10", "starting_structure": "a calculated one, made by putting other elements into a structure from the Materials Project or the Crystallography Open Database and relaxing it with the learned potential PET-OMat"}, "values": {"stable_charges": null, "transition_levels": null, "formation_energy_with_fermi_level_at_valence_band_top_eV": null, "formation_energy_with_fermi_level_in_mid_gap_eV": null}, "ground_state": {"method": "r²SCAN+rVV10", "program": "our DFT code", "energy_above_hull_meV_per_atom": 30, "magnetic_order": "none"}, "notes_on_the_results": {"notes": ["The band edges are HSE06's, by our DFT code, 1.4 eV apart. Aligned by the mean electrostatic potential, HSE06's valence-band top lies 0.31 eV below r²SCAN+rVV10's, and its conduction-band bottom 0.14 eV above r²SCAN+rVV10's, whose gap is 0.97 eV with the supercell's settings. These values leave out spin–orbit coupling, which narrows the ground state's gap by 0.18 eV. Unless it is said below, a deep level stays put while those edges move, so its depth changes by that edge's shift.", "The defect's levels aren't settled, since at a charge of +4, +2 and 0 the whole cell rearranged. Started from the same rearrangement, the perfect supercell gains nothing that matters in PBEsol, so the rearrangement is the defect's own, and reaches too far for this cell.", "The study goes on without counting those runs of the defect, so none of the numbers below is settled. As the Fermi level rises through the gap, the defect's charge goes from 0 to −1, then −2, then −3. (0/−1) lies 0.55 eV above the valence-band top and 0.88 eV below the conduction-band bottom. (−1/−2) lies 0.97 eV above the valence-band top and 0.45 eV below the conduction-band bottom. (−2/−3) lies 1.41 eV above the valence-band top and 0.01 eV below the conduction-band bottom. But one of the defect's orbitals is on the border between those that move with their band edge and those that don't, which leaves its donor level, its acceptor level and its deepest level unsettled.", "At a charge of −3, with one unpaired electron and 47% of the atoms' spin on four Te, its 4 nearest Te (at first 2.53 Å away) move about 0.15 Å inwards. At a charge of −2, with two unpaired electrons and 53% of the atoms' spin on four Te, its 4 nearest Te (at first 2.53 Å away) move about 0.15 Å inwards. At a charge of −1, with one unpaired electron and 53% of the atoms' spin on three Te, its 4 nearest Te (at first 2.53 Å away) move about 0.2 Å inwards. At a charge of 0, its 4 nearest Te (at first 2.53 Å away) move by up to 0.4 Å inwards.", "Formation energy, not settled: 2.14 eV with the Fermi level in mid-gap (2.30 eV at the valence-band top and 0.96 eV at the conduction-band bottom), under the conditions of growth that favour the defect most, with a chemical potential, counted from the element at 0 K, of −0.11 eV for Si, in equilibrium with solid MgTe from the Materials Project, solid MgTe₂ from the Materials Project and solid Si₂Te₃ from our own calculations. These energies put the crystal 30 meV per atom above its competing phases of other formulas, which is within the functional's error, so it is taken as level with them, which narrows the chemical potentials' range or fixes them.", "At a charge of 0 the defect can capture an electron from the conduction-band bottom, which frees 0.88 eV. Its luminescence isn't settled, since its level (0/−1) turns on whether one of its orbitals moves with a band edge, which is in doubt, so these numbers are only for information. The atoms then move, by 5.9 amu^½ Å in mass-weighted distance, and give 0.04 eV to phonons, so the emission peaks at 0.83 eV. They relax too little within the cell for the phonons' energy to be told from noise, but by a classical estimate the band is 0.11 eV wide at half its height at 300 K. As it came, that energy is 14 meV, for a Huang–Rhys factor of 3.0, which is only for information. The two states' parabolas cross 4.0 eV up, which is the classical barrier to capture without light. Any error in HSE06's gap passes into these energies.", "At a charge of +4, +2 and 0 at least one starting structure didn't settle, or rearranged the whole cell, and is left out. At a charge of −2 or above, the vacancy's holes can bond the anions around it in many ways. So further starting structures brought those anions together, or moved one towards the empty site. The most promising new structures, if any, were also relaxed in r²SCAN+rVV10, and count where it finds them clearly lower. A still lower one isn't ruled out. The spin isn't settled, since with three unpaired electrons the charge of −1 lies only about 0.05 eV higher than with one; and with no unpaired electrons the charge of −2 lies only about 0.03 eV higher than with two. That near the conduction-band bottom, and at so high a charge, (−2/−3) may not lie in the gap at all, given the error of the correction for the cell's size.", "These further numbers aren't settled. States at a charge of +2 and 0 aren't counted, since the whole cell rearranged. If they are counted, then by r²SCAN+rVV10's own states, at +4, +3, +2, +1, 0, −1, −2, −3 and −4, (+2/0) lies 0.28 eV above the valence-band top, and the uncounted state at a charge of 0 misses being stable by 0.30 eV."], "on_the_method": {"known_error": "This sort of defect wasn't checked systematically, but donors' levels deeper than 0.1 eV were 0.4 eV from measured ones on average, and anion vacancies' 0.6 eV; formation energies were 0.5 eV off for Schottky and Frenkel pairs, nearly all in halides, and a like calculation of neutral oxygen vacancies was 0.8 eV off."}}, "run_times": {"this_property": ["Our DFT code, r²SCAN single point, 2 runs (8 atoms): 10 s (36 k-points) and 12 s (147 k-points) on 4 vCPUs (AMD EPYC).", "Our DFT code, r²SCAN single point with band energies, 2 runs (8 atoms, 36 k-points): 12 s (bands at 17 k-points) and 16 s (bands at 39 k-points) on 4 vCPUs (AMD EPYC).", "Our DFT code, HSE06 single point with band energies (8 atoms, 75 k-points, bands at 3 k-points): 78 s on 16 vCPUs (AMD EPYC).", "Our DFT code, r²SCAN single point with band energies (8 atoms, 75 k-points, bands at 4 k-points): 12 s on 4 vCPUs (Intel Xeon Platinum 8488C).", "Our DFT code, r²SCAN DFPT Γ-point phonons, permittivity and Born charges with their ground state (8 atoms, 5×5×5 k-mesh, 7×7×7 k-mesh for the density and further k-points of its own for the field's response): 4.6 min on 4 vCPUs (Intel Xeon 6975P-C).", "pydefect, finite-size charge corrections, 46 runs: 2 to 3 s each on 4 vCPUs, summing to 1.8 min.", "Its runs, timed or not, include those on the perfect crystal, and any on an element, but not those behind its hull of competing phases."]}}